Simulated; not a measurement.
{"formula": "Al2AmBr8", "space_group": "P2/c", "property": "orbital make-up of the electronic states", "method": {"name": "r²SCAN+rVV10, with Löwdin's projections of the states", "program": "our DFT code", "known_error": "In our tests on 61 crystals, our DFT code and VASP agreed within 0.05 eV on a centre and 1 point on a share nine times in ten, but another choice of orbitals often changes a share by 10 to 60% of itself, and typically moves a centre by 0.1 eV, or by 0.3 for an early metal's d and 0.7 for a metal's p."}, "notes": ["Our DFT code projects the states on free atoms' orbitals, made orthogonal by Löwdin's method, and our own script averages over energy, so counts and shares are approximate.", "A shell's centre is the mean energy of the middle 80% of its filled states, over all its element's atoms, and its marks are the means around their 10% and 90% points. Its count includes its share of the bonds, so a formally empty shell has one too.", "Energies are from the valence-band top, and states are counted down to −12 eV, or −17 for Al 3p, Am 6d and Br 4p. A shell may have gaps between its marks, so its centre is a mean and needn't be a level. Weight in a distant band can pull a mark far out, and the centre too.", "In reality the 5f states of Am are much changed by spin–orbit coupling and by correlation, which are left out, so their figures are only a rough guide.", "The shares of the highest filled and the lowest empty state are means over any states that are degenerate with them. Those within 0.3 eV can differ, since a flatter band nearby can outweigh that state.", "The d shell of Am is wide enough to take in part of the neighbours' states, so its weight in the filled states can be too high.", "These states are calculated without spin–orbit coupling, which would split Br 4p.", "The remaining notes are on the crystal's structure and ground state.", "Nearly all the compounds of Am from which the hull is built are copies of like elements' compounds, so a missing competing phase is likelier than usual.", "In our tests against measurement, r²SCAN bound trivalent americium too weakly, by about 0.8 eV for each Am atom, and tetravalent by 0.4. So it can make americium divalent where it really isn't.", "r²SCAN puts the filled 5f levels of americium too high and the empty ones too low, so the real gap may be much wider than r²SCAN's, as it was by 1.5 to 2 eV in our tests of three dioxides.", "With spin–orbit coupling a gap in r²SCAN+rVV10 is usually too narrow, so it needn't be nearer the real one than the gap without.", "r²SCAN+rVV10 can choose the wrong magnetic order, or give one to a crystal that really has none."], "caution": "Some of these results are doubtful; see the notes after them.", "values": {"filled_shells": {"Al 3p": {"electrons_per_atom": 1.5, "centre_eV": null, "lower_mark_eV": null, "upper_mark_eV": -4.9}, "Am 6d": {"electrons_per_atom": 1.2, "centre_eV": null, "lower_mark_eV": null, "upper_mark_eV": -3.7}, "Am 5f": {"electrons_per_atom": 7.0, "centre_eV": -0.09, "lower_mark_eV": -0.1, "upper_mark_eV": 0.0}, "Br 4p": {"electrons_per_atom": 5.3, "centre_eV": -4.49, "lower_mark_eV": -6.4, "upper_mark_eV": -3.4}}, "shares_within_0.3_eV_of_the_valence_band_top_percent": {"Am 5f": 98, "Br 4p": 1}, "shares_within_0.3_eV_of_the_conduction_band_bottom_percent": {"Am 6d": 29, "Br 4p": 11, "Al 3p": 3, "Am 5f": 1, "the rest": 56}, "shares_of_the_highest_filled_state_percent": {"Am 5f": 95, "Br 4p": 3, "Am 6d": 1, "the rest": 1}, "shares_of_the_lowest_empty_state_percent": {"Am 6d": 22, "Br 4p": 9, "Al 3p": 3, "Am 5f": 1, "the rest": 65}, "other_spins_edge_below_the_valence_band_top_eV": 3.07, "other_spins_edge_above_the_conduction_band_bottom_eV": 0.25, "top_and_bottom_have_opposite_spins": false}, "structure": {"cell": {"a": 7.124, "b": 7.328, "c": 13.472, "beta": 92.56}, "sites": [["Al", "4g", 0.1756, 0.2459, 0.4141], ["Am", "2e", 0, 0.6642, 0.25], ["Br", "4g", 0.1324, 0.3312, 0.1187], ["Br", "4g", 0.2646, 0.0106, 0.828], ["Br", "4g", 0.2344, 0.172, 0.5796], ["Br", "4g", 0.3509, 0.4965, 0.3679]], "relaxed_in": "r²SCAN+rVV10", "starting_structure": "a guess, made by putting other elements into another crystal's structure, with its cell estimated from like compounds, by learned potentials and a fit to DFT's volumes"}, "ground_state": {"method": "r²SCAN+rVV10", "program": "our DFT code", "energy_above_hull_meV_per_atom": 0, "magnetic_order": "ferromagnetic", "kind_of_order_is_decided_in_this_method": false}, "notes_on_the_results": {"notes": ["Part of Al 3p lies far down, among the s bands, which pull its lower mark down to −16.8 eV, and can pull its centre too, which comes out at −8.98 eV, so neither is given as a value.", "Part of Am 6d lies far down, among the s bands, which pull its lower mark down to −16.7 eV, and can pull its centre too, which comes out at −6.58 eV, so neither is given as a value.", "The rest of the states lies in shells that aren't named, such as most elements' outer s, or in no orbital, as between the atoms. At the conduction-band bottom it is so large that the named shells are a poor description. Most metals' empty p shells aren't projected on, so their neighbours' counts and shares take in part of that weight.", "The remaining notes are on the crystal's structure and ground state.", "The magnetic order is undecided, since the lowest states are too close to rank with confidence. The spins lie 7.1 Å or more apart and hardly couple, so they would be paramagnetic at all but the lowest temperatures.", "The gap depends on the order: in r²SCAN+rVV10 and on the same k-points, another state, with opposed spins and no net moment, has a gap that is 0.09 eV wider."]}, "run_times": {"this_property": ["Our DFT code, r²SCAN+rVV10 single point with density of states (22 atoms, 48 k-points, 320-point k-mesh for the density of states, spin-polarised): 4.2 min on 16 vCPUs (Intel Xeon)."]}}